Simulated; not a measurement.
{"material": "Pm-3m LaAlO₃(110) on Fm-3m TaC(100)", "what": "A dielectric film's permittivity, and the inverse capacitance of its ideal interface, calculated in r²SCAN+rVV10", "check_against_measurements": "The interface capacitance from this method failed its check against measurements, so it is only an ideal, abrupt interface's and shouldn't be taken for a real device's. On six measured capacitors it did worse than guessing, being about 60 m²/F too low for two of amorphous Al₂O₃, for which sapphire stood in, and from 7 too low to 9 too high for the others. The permittivities were far better than guessing, but also missed the bars that were set beforehand: the static one through a few crystals with soft modes, and the electronic one narrowly.", "cell": {"method": "Both lattices are from r²SCAN+rVV10 in VASP, and the electrode is strained to fit the film. This is the pair's smallest fit, whose faces needn't be those that would grow. The learned potential PET-MAD, with D3's dispersion, relaxed 32 placings and chose the endings and how the two lie. r²SCAN+rVV10 in our DFT code then relaxed the stack to 0.01 eV/Å, within any symmetry that it nearly had, and with the electrode's last 3 Å held where that potential left it. The DFT runs have no spin. It wasn't searched for unstable modes, and nothing tests whether the two would react.", "film": {"bulk_lattice_lengths_A": [3.775, 3.775, 3.775], "atoms": 120, "thickness_between_outer_atoms_A": 20.8, "plane_at_the_interface_before_relaxing": "3 O"}, "electrode": {"bulk_lattice_lengths_A": [4.455, 4.455, 4.455], "atoms": 60, "thickness_between_outer_atoms_A": 9.1, "plane_at_the_interface_before_relaxing": "6 Ta and 6 C", "strain_in_the_plane": "+3.8% and −2.2%"}, "shortest_distance_across": "2.08 Å, from the electrode's Ta to the film's O"}, "definitions": "The permittivity is along the film's normal. For a film of thickness t, 1/C per area is t/(ε ε₀) plus this one interface's inverse capacitance, and a capacitor's other interface adds its own. t counts from where the film would begin if all its atoms had the density of its middle, and each Å by which that plane is moved into the film adds 11.29/ε m²/F. A negative value only means that the film acts thinner than t. The added oxide thickness is the same quantity in Å of SiO₂. The electrode's imperfect screening is included. A small part of that, the Fermi level's rise within its bands, was worked out from its levels outside the program. Here t counts from 1.56 Å above the electrode's highest atom. Our DFT code's own output counts t from the input's dielectric_boundary, midway between the two sides, and lacks that small part, so it prints another value.", "with_relaxed_ions": {"method": "r²SCAN+rVV10, on 4×3 k-points with 0.15 eV of Gaussian smearing. A charged sheet over the film draws in 3×10¹² electrons per cm², and the values come from a straight line through the potential's change in the film. The ions relax in its field, at 0 K, with the film free along its normal and in shear but clamped in its plane. Constant forces cancel those that the first relaxation left.", "program": "Our DFT code (PAW, 500 eV)", "known_error": "The permittivity was a median of 4% from measurements at room temperature, on 39 crystals, but four of the five measured above 30 came out 18 to 110% too high. The inverse capacitance failed its check, and in trials on about 40 stacks a thicker film, a tighter relaxation or an electrode's finer k-mesh moved it by up to 0.8 m²/F, but for one that then fell into another structure.", "errors_from_the_lines_bend_and_any_leak_alone": {"permittivity": 0.1, "inverse_capacitance_m2_per_F": 0.02}, "static_permittivity": 29.6, "inverse_interface_capacitance_m2_per_F": -0.1, "added_oxide_thickness_A": 0.0}, "with_frozen_ions": {"method": "r²SCAN+rVV10, on 4×3 k-points with 0.15 eV of Gaussian smearing. A charged sheet over the film draws in 3×10¹² electrons per cm², and the values come from a straight line through the potential's change in the film. The ions are frozen.", "program": "Our DFT code (PAW, 500 eV)", "known_error": "The permittivity was 5% too high on average, against 36 measured crystals. This inverse capacitance wasn't compared with measurements. A k-mesh twice as fine moved it by up to 0.3 m²/F on ten electrodes. VASP repeated it within 0.5 on five of the six stacks that had a value in both codes.", "errors_from_the_lines_bend_and_any_leak_alone": {"permittivity": 0.009, "inverse_capacitance_m2_per_F": 0.06}, "electronic_permittivity": 4.47, "inverse_interface_capacitance_m2_per_F": 0.2, "added_oxide_thickness_A": 0.1}, "bulk_crystal": {"method": "The dielectric response of the film's bulk crystal in r²SCAN+rVV10, along the film's normal, at 0 K and in a fixed cell", "program": "our DFT code", "known_error": "Against measurements, the electronic value was 5% too high on average (41 crystals). The static one was a median of 5% off (43), but up to 60% too high where a mode is soft, and over three times too high in rutile.", "pressure_at_this_lattice_GPa": 0.5, "static_permittivity": 29.5, "electronic_permittivity": 4.48}, "structure": {"about": "As relaxed above. The first 120 atoms are the film's.", "cell_in_the_plane_A": [[3.775, 5.338], [-7.55, 5.338]], "symbols": "O La Al O O O La Al O O O La Al O O O La Al O O O La Al O O O La Al O O O La Al O O O La Al O O O La Al O O O La Al O O O La Al O O O La Al O O O La Al O O O La Al O O O La Al O O O La Al O O O La Al O O O La Al O O O La Al O O O La Al O O O La Al O O O La Al O O O La Al O O O La Al O O Ta C Ta C Ta C Ta C Ta C Ta C Ta C Ta C Ta C Ta C Ta C Ta C Ta C Ta C Ta C Ta C Ta C Ta C Ta C Ta C Ta C Ta C Ta C Ta C Ta C Ta C Ta C Ta C Ta C Ta C", "positions_A": "-1.88 6.87 37.73; -3.76 7.85 36.80; -1.88 5.39 36.66; -3.76 5.10 36.82; -1.88 9.16 35.56; -1.88 6.44 35.20; -3.76 10.54 34.04; -1.88 7.90 34.06; -3.76 7.92 34.07; -1.88 6.66 32.61; -5.65 3.97 32.81; -3.76 7.89 31.38; -5.65 5.24 31.37; -3.76 10.56 31.38; -5.65 3.84 30.10; -1.87 6.50 29.97; -3.76 5.22 28.70; -1.88 7.89 28.70; -3.76 7.89 28.70; -1.87 6.61 27.31; -5.65 3.94 27.42; -3.76 7.89 26.03; -1.88 5.22 26.03; -3.76 5.23 26.03; -1.87 9.17 24.75; -1.87 6.51 24.63; -3.76 5.22 23.35; -1.87 7.90 23.36; -3.75 7.88 23.34; -1.86 6.64 21.93; -5.65 3.98 22.10; -3.74 7.88 20.71; -1.86 5.23 20.65; -3.75 5.31 20.68; -1.81 9.08 19.50; -1.75 6.50 19.14; -3.74 5.20 17.89; -1.87 8.00 18.03; -3.76 7.74 17.96; -5.74 4.18 17.02; -5.65 6.87 37.73; 0.01 2.51 36.80; -5.65 5.39 36.66; -3.76 10.43 36.82; 1.90 3.82 35.56; -5.65 6.44 35.20; 0.01 5.20 34.04; 1.90 2.56 34.06; 0.01 2.58 34.07; -5.65 6.66 32.61; 1.90 3.97 32.81; 0.01 2.55 31.38; 1.90 5.24 31.38; 0.01 5.22 31.38; 1.90 3.84 30.10; -5.65 6.50 29.97; 0.01 -0.12 28.70; 1.90 2.55 28.70; 0.01 2.56 28.70; -5.65 6.61 27.31; 1.90 3.94 27.42; 0.01 2.55 26.03; -5.65 5.22 26.03; 0.02 -0.11 26.03; 1.91 3.84 24.75; -5.65 6.51 24.63; 0.02 -0.11 23.36; -5.65 7.90 23.35; 0.01 2.56 23.37; -5.67 6.64 21.92; 1.92 3.96 22.11; -0.03 2.54 20.69; -5.64 5.22 20.66; -3.76 10.57 20.65; 1.94 3.78 19.49; -5.65 6.40 19.16; -3.84 10.48 17.97; 1.84 2.56 18.15; -0.04 2.38 18.16; 1.68 3.81 16.94; -1.88 1.53 37.73; 0.01 7.85 36.80; 1.90 5.39 36.66; 0.01 5.09 36.82; -1.88 3.82 35.56; 1.90 6.44 35.20; -3.76 5.20 34.04; -1.88 2.56 34.06; -3.76 2.58 34.07; -1.88 1.32 32.62; -1.88 3.97 32.81; -3.76 2.55 31.38; -1.88 5.24 31.37; -3.76 5.22 31.38; -1.88 3.84 30.10; -1.88 1.16 29.98; 0.01 5.22 28.70; -1.88 2.55 28.70; -3.76 2.56 28.70; -1.88 1.26 27.32; -1.88 3.93 27.42; 0.01 7.89 26.03; 1.90 5.22 26.03; 0.01 5.22 26.03; -1.88 3.84 24.75; -1.88 1.18 24.65; 0.01 5.21 23.36; -1.88 2.56 23.37; 0.01 7.89 23.35; -1.86 1.27 21.97; -1.89 3.96 22.10; 0.03 7.88 20.71; 1.89 5.21 20.70; 0.01 5.19 20.72; -1.97 3.80 19.49; 1.81 6.52 19.27; 0.17 5.34 17.90; -1.81 2.76 18.02; -3.68 2.55 17.67; -1.71 4.40 17.03; -1.42 5.17 6.21; 0.78 5.62 6.00; 0.78 5.62 8.34; -3.31 2.50 8.27; -1.43 5.17 10.50; 0.78 5.62 10.54; 0.73 5.56 12.78; -1.44 5.16 12.74; -1.45 5.05 14.94; 0.76 5.63 15.06; 1.10 3.39 6.21; -4.25 9.17 6.00; -4.25 9.18 8.34; -0.79 0.72 8.27; 1.11 3.40 10.50; -4.25 9.18 10.52; -4.25 9.18 12.72; 1.11 3.40 12.74; 1.16 3.42 14.96; -4.20 9.21 14.91; -3.93 6.95 6.21; -1.73 7.40 6.00; -1.73 7.40 8.34; -5.82 4.28 8.27; -3.94 6.95 10.53; -1.73 7.40 10.54; -1.74 7.35 12.76; -3.93 6.96 12.74; -3.91 6.99 14.83; -1.76 7.39 15.06; -3.31 2.50 6.21; -1.10 2.95 6.00; -1.10 2.95 8.34; -1.42 5.17 8.27; -3.32 2.50 10.53; -1.11 2.94 10.53; -1.09 2.99 12.72; -3.32 2.50 12.77; -3.38 2.48 14.88; -1.10 2.92 14.93; -0.79 0.72 6.21; -6.14 6.51 6.00; -6.14 6.51 8.34; 1.10 3.39 8.27; -0.79 0.73 10.50; -6.14 6.51 10.54; -6.12 6.55 12.76; -0.80 0.74 12.74; -0.80 0.80 14.82; -6.14 6.54 15.13; -5.82 4.28 6.21; -3.62 4.73 6.00; -3.62 4.73 8.34; -3.94 6.95 8.27; -5.82 4.29 10.50; -3.63 4.72 10.54; -3.62 4.75 12.76; -5.82 4.29 12.73; -5.85 4.32 14.94; -3.65 4.72 14.99"}, "run_times": ["structure search with the learned potential PET-MAD and D3 (180 atoms): 511 s on 16 vCPUs (AMD EPYC).", "r²SCAN+rVV10 relaxation of the stack in our DFT code (180 atoms): 887 s on 32 vCPUs (AMD EPYC).", "r²SCAN+rVV10 gating of the stack with frozen ions in our DFT code (180 atoms): 722 s on 32 vCPUs (AMD EPYC).", "r²SCAN+rVV10 gating of the stack with relaxed ions in our DFT code (180 atoms): 4,297 s on 60 vCPUs (Intel Xeon).", "r²SCAN+rVV10 dielectric response of the bulk crystal in our DFT code (5 atoms): 20 s on 16 vCPUs (AMD EPYC)."]}